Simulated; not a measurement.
{"series": "Loss of PF3 from M(PF3)6 as a neutral molecule, in the gas", "what_changes": "the central atom, M", "about": "These values are gathered from the members' own records, and the series may have further members that aren't given here. A pair of members is compared in the methods that have both. The methods disagree on it if two put it in opposite orders, each by more than any stated margin, and it's otherwise too close to tell if one is within that margin. Signs are counted likewise. A percentage is null where the mean size is within the margin. Agreement between methods doesn't show that they're right.", "quantities": [{"quantity": "the reaction's enthalpy at 298 K, in kJ/mol", "methods_and_checks": ["Single points, in Gaussian bases, on PBE0-D3(BJ) structures, with shared vibrational and spin–orbit terms. CCSD(T) is in a triple-zeta basis, with MP2's correction to quadruple zeta. A member may never have been made. The check that follows covers only the members that are marked as within it. On 25 measured binding enthalpies of neutral ligands (mostly CO on transition metals, and amines and ethers on group 13), ωB97M-V is off by a mean of 13 kJ/mol (12%), and misses the marks that were set beforehand."], "members": [{"member": "Cr(PF3)6", "note": "It's within the check. ", "ωB97M-V": 188.4, "PBE0-D3(BJ)": 202.4, "r²SCAN-D4": 206.8, "ωB97M(2)": 227.1}, {"member": "Mo(PF3)6", "note": "It's within the check.", "ωB97M-V": 180.4, "PBE0-D3(BJ)": 188.4, "r²SCAN-D4": 182.4, "ωB97M(2)": 189.9}, {"member": "W(PF3)6", "note": "It's within the check.", "ωB97M-V": 208.2, "PBE0-D3(BJ)": 214.1, "r²SCAN-D4": 208.7, "ωB97M(2)": 216.9}], "agreement": {"margin": 4.0, "all methods": {"on_each_member's_sign": {"agree": 3, "disagree": 0}, "on_each_pair's_order": {"agree": 2, "disagree": 1}}, "PBE0-D3(BJ) against ωB97M-V": {"on_each_member's_sign": {"agree": 3, "disagree": 0}, "on_each_pair's_order": {"agree": 3, "disagree": 0}, "mean_difference": 9.3, "mean_absolute_difference_as_percent_of_the_mean_size": 4.8, "mean_absolute_difference_in_changes_between_members_as_percent_of_their_mean_size": 29.1}, "r²SCAN-D4 against ωB97M-V": {"on_each_member's_sign": {"agree": 3, "disagree": 0}, "on_each_pair's_order": {"agree": 2, "disagree": 0, "too_close_to_tell": 1}, "mean_difference": 6.97, "mean_absolute_difference_as_percent_of_the_mean_size": 3.6, "mean_absolute_difference_in_changes_between_members_as_percent_of_their_mean_size": 64.4}, "ωB97M(2) against ωB97M-V": {"on_each_member's_sign": {"agree": 3, "disagree": 0}, "on_each_pair's_order": {"agree": 2, "disagree": 1}, "mean_difference": 19.0, "mean_absolute_difference_as_percent_of_the_mean_size": 9.9, "mean_absolute_difference_in_changes_between_members_as_percent_of_their_mean_size": 107.9}}}, {"quantity": "the length of the bond that breaks, in Å", "methods_and_checks": ["Relaxed in PBE0-D3(BJ), in the DFT code. On 33 measured gas-phase bond lengths, PBE0-D3(BJ) is off by a mean of 0.009 Å (0.5%), and passes the marks that were set beforehand."], "members": [{"member": "Cr(PF3)6", "PBE0-D3(BJ)": 2.191}, {"member": "Mo(PF3)6", "PBE0-D3(BJ)": 2.347}, {"member": "W(PF3)6", "PBE0-D3(BJ)": 2.346}]}]}